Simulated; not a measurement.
{"title": "Na dissolved in TaSi₂", "series": ["Guests in TaSi₂, between the sites", "Guests in TaSi₂, on the Si site", "Guests in TaSi₂, on the Ta site", "Na in silicides, between the sites", "Na in silicides, on a metal's site", "Na in silicides, on a non-metal's site"], "method": "Plane-wave PAW DFT in our DFT code, in a neutral periodic cell of the ideal crystal, of fixed size, at 0 K, with no zero-point energy or spin–orbit coupling. The learned potential PET-OMat-S 1.0 proposed starting structures, and gives none of the values. r²SCAN relaxed them with quicker settings: a 2×2×2 k-mesh, a smearing of 0.2 eV, coarser grids, larger cores for a host's late metals, and plane waves that fade out around 390 eV. r²SCAN's energies are single points at those structures, on a 5×5×5 mesh (interpolated from a coarser one) with that cutoff at 390 eV and a search for lower electronic and magnetic states, and are extrapolated from a smearing of 0.1 eV to none. PBEsol, RPBE and optB86b-vdW gave single points on the coarse mesh, with spin only where r²SCAN has moments and with those structures stretched to each one's own lattice, and take r²SCAN's correction for the mesh. Tantalum has 13 valence electrons.", "definitions": "A solution energy is that of putting one guest atom in the crystal, and is positive where that costs energy. The guest comes from body-centred cubic Na. A removed host atom goes to a reservoir at either of two limits. Each is where the host meets that pure element (body-centred cubic Ta; diamond-cubic Si) or, if that comes first, where the other element's vacancies cost nothing. Each method has its own limits, which are named as in r²SCAN. These are outer bounds, which ignore antisites, the host's other compounds and any that the guest would form. A relaxation volume is by how much the defect would swell the crystal at a fixed shape (which the bulk modulus also assumes), from the cell's pressure. The strain energy is roughly what that swelling would take off the solution energy, and hasn't been taken off. A route's highest saddle includes the making of any vacancy, and so is its activation energy in equilibrium, along its easiest direction. Routes and sites that aren't listed aren't compared, and may be lower.", "known_errors": "These solution energies haven't been checked against measurements. Interstitials' barriers in compounds haven't been checked against measurements. In compounds, activation energies were on average 51% off the measured ones, and 9 of 10 were too high. That misses our mark for the values. In tests, a final mesh 1.6 times as dense moved 9 solution energies by 0.03 eV on average (0.9% of their size, and 0.06 eV at most). Cells of twice the size moved 15 solution energies by 0.05 eV on average (1.4% of their size, and 0.19 eV at most). VASP in our DFT code's place moved 9 solution energies by 0.01 eV on average (0.3% of their size, and 0.03 eV at most).", "host": {"name": "TaSi₂", "structure": "CrSi₂ type", "space_group": "P6_222 (180)", "r²SCAN lattice constants, Å": [4.777, 4.777, 6.556], "r²SCAN bulk modulus, GPa": 196, "supercell": "162 sites, at least 13.11 Å from their images", "formation energy, eV per atom": {"r²SCAN": -0.46, "PBEsol": -0.58, "RPBE": -0.44, "optB86b-vdW": -0.45}, "r²SCAN mean Bader charges, e": {"Ta": 0.94, "Si": -0.47}, "r²SCAN chemical potentials, in eV from the pure elements'": {"Ta-rich": {"Ta": 0.0, "Si": -0.69}, "Si-rich": {"Ta": -1.38, "Si": 0.0}}}, "sites": {"on the Ta site": {"solution energy, eV": {"against pure Ta": {"r²SCAN": 3.94, "PBEsol": 3.84, "RPBE": 3.78, "optB86b-vdW": 3.58}, "Ta-rich": {"r²SCAN": 3.94, "PBEsol": 3.84, "RPBE": 3.78, "optB86b-vdW": 3.58}, "Si-rich": {"r²SCAN": 2.56, "PBEsol": 2.1, "RPBE": 2.45, "optB86b-vdW": 2.22}}, "agreement": "r²SCAN, PBEsol, RPBE and optB86b-vdW put its value against pure Ta from 3.58 to 3.94 eV, a spread of 9% of r²SCAN's value.", "in r²SCAN": {"guest's nearest atoms' distances, Å": {"Si": [2.61, 2.61, 2.61, 2.61, 2.74, 2.74, 2.74, 2.74, 2.87, 2.87], "Ta": [3.25, 3.25, 3.25, 3.26]}, "guest's Bader charge, e": 0.76, "guest's Bader volume, Å³": 6.3, "guest's moment, μB": 0.0, "relaxation volume, Å³": 4.9, "those distances in the perfect crystal, Å": {"Si": [2.6, 2.6, 2.6, 2.6, 2.72, 2.72, 2.72, 2.72, 2.83, 2.83], "Ta": [3.24, 3.24, 3.24, 3.24]}, "guest's distance from the site, Å": 0.0, "largest move of a host atom, Å": 0.08, "strain energy of the fixed cell, eV": 0.01, "atoms around the guest (x y z from it, Å)": "Si -1.18 -0.67 2.23; Si 1.18 0.66 2.23; Si -1.19 0.66 -2.23; Si 1.19 -0.66 -2.23; Si -2.41 1.30 0.02; Si 2.41 -1.30 0.02; Si 2.41 1.30 -0.02; Si -2.41 -1.30 -0.02; Si 0.00 2.87 0.00; Si 0.00 -2.87 0.00; Ta 1.19 2.07 -2.21; Ta -1.19 -2.07 -2.21; Ta -1.19 2.07 2.21; Ta 1.19 -2.08 2.21"}}, "on the Si site": {"solution energy, eV": {"against pure Si": {"r²SCAN": 3.08, "PBEsol": 3.39, "RPBE": 3.12, "optB86b-vdW": 2.96}, "Ta-rich": {"r²SCAN": 2.39, "PBEsol": 2.52, "RPBE": 2.46, "optB86b-vdW": 2.28}, "Si-rich": {"r²SCAN": 3.08, "PBEsol": 3.39, "RPBE": 3.12, "optB86b-vdW": 2.96}}, "agreement": "r²SCAN, PBEsol, RPBE and optB86b-vdW put its value against pure Si from 2.96 to 3.39 eV, a spread of 14% of r²SCAN's value.", "in r²SCAN": {"guest's nearest atoms' distances, Å": {"Si": [2.62, 2.62, 2.73, 2.75, 2.75, 3.11, 3.12, 3.21, 3.21], "Ta": [2.72, 2.72, 2.84, 2.84, 2.9]}, "guest's Bader charge, e": 0.72, "guest's Bader volume, Å³": 6.3, "guest's moment, μB": 0.0, "relaxation volume, Å³": 8.1, "those distances in the perfect crystal, Å": {"Si": [2.55, 2.55, 2.62, 2.83, 2.83, 3.15, 3.15], "Ta": [2.6, 2.6, 2.72, 2.72, 2.83]}, "guest's distance from the site, Å": 0.06, "largest move of a host atom, Å": 0.14, "strain energy of the fixed cell, eV": 0.02, "atoms around the guest (x y z from it, Å)": "Si -1.22 0.64 2.23; Si -0.05 -1.38 -2.23; Ta 1.25 -0.73 2.31; Ta -0.01 1.44 -2.31; Si -2.37 -1.37 0.00; Si 0.07 2.75 -0.03; Si 2.42 -1.31 0.03; Ta -2.46 1.42 0.02; Ta 0.00 -2.84 -0.02; Ta 2.51 1.45 0.00; Si -1.16 -1.95 2.14; Si -2.27 -0.03 -2.14; Si 2.37 -0.01 -2.15; Si 1.18 2.06 2.16"}}, "added, as an interstitial": {"solution energy, eV": {"r²SCAN": 6.74, "PBEsol": 6.91, "RPBE": 6.73, "optB86b-vdW": 6.51}, "agreement": "r²SCAN, PBEsol, RPBE and optB86b-vdW put it from 6.51 to 6.91 eV, a spread of 6% of r²SCAN's value.", "in r²SCAN": {"form": "The guest is on a site of Si, 0.52 Å from its centre. An atom of Si (2.3 Å from the guest) lies off the sites, 2.19 Å from an atom of Si.", "guest's nearest atoms' distances, Å": {"Si": [2.31, 2.6, 2.61, 2.65, 2.82], "Ta": [2.54, 2.59, 2.83]}, "guest's moment, μB": 0.0, "relaxation volume, Å³": 23.9, "atoms around the guest (x y z from it, Å)": "Si 1.59 -0.98 -1.36; Ta 0.40 1.32 2.13; Ta -2.22 1.32 -0.24; Si 0.44 -1.59 2.01; Si -2.12 -1.50 -0.28; Si 0.28 2.63 -0.19; Si -2.05 -0.16 1.94; Ta -0.85 -0.94 -2.53; Ta 0.35 -2.98 -0.24; Ta 2.81 1.21 -0.22; Si -0.83 1.90 -2.39; Si 1.73 0.81 -2.63; Si 2.62 -0.15 2.00; Si 3.18 -1.45 0.08", "strain energy of the fixed cell, eV": 0.15}}}, "compared": {"Ta-rich": {"lowest of these sites": {"r²SCAN": "Si site", "PBEsol": "Si site", "RPBE": "Si site", "optB86b-vdW": "Si site"}, "each route's highest saddle over the guest on its lowest site, eV": {"as an interstitial": {"r²SCAN": 5.14, "PBEsol": 5.12, "RPBE": 4.93, "optB86b-vdW": 4.95}, "by Si vacancies": {"r²SCAN": 2.26, "PBEsol": 2.35, "RPBE": 2.01, "optB86b-vdW": 2.12}}, "lowest of these routes": {"r²SCAN": "by Si vacancies", "PBEsol": "by Si vacancies", "RPBE": "by Si vacancies", "optB86b-vdW": "by Si vacancies"}}, "Si-rich": {"lowest of these sites": {"r²SCAN": "Ta site", "PBEsol": "Ta site", "RPBE": "Ta site", "optB86b-vdW": "Ta site"}, "each route's highest saddle over the guest on its lowest site, eV": {"as an interstitial": {"r²SCAN": 4.97, "PBEsol": 5.54, "RPBE": 4.94, "optB86b-vdW": 5.01}, "by Si vacancies": {"r²SCAN": 3.48, "PBEsol": 4.51, "RPBE": 3.35, "optB86b-vdW": 3.54}}, "lowest of these routes": {"r²SCAN": "by Si vacancies", "PBEsol": "by Si vacancies", "RPBE": "by Si vacancies", "optB86b-vdW": "by Si vacancies"}}}, "run_times": ["r²SCAN relaxation of the perfect supercell, in our DFT code (162 atoms): 145 s on 16 vCPUs (AMD EPYC).", "r²SCAN single points at the full cutoff, on the fine mesh with a search for lower electronic states, and on the coarse mesh, in our DFT code, 11 runs (162 to 163 atoms): 306 to 1,236 s each on 32 vCPUs (AMD EPYC, Intel Xeon).", "single points in PBEsol, RPBE, optB86b-vdW, in our DFT code, 4 runs (162 to 163 atoms): 155 to 1,690 s each on 8 vCPUs (AMD EPYC).", "relaxations of a reference crystal or molecule in each functional, in our DFT code, 8 runs (1 to 9 atoms): 5 to 43 s each on 8 vCPUs (AMD EPYC).", "a search for single sites' forms with the learned potential PET-OMat-S 1.0, which only proposes structures, 2 runs (162 atoms): 84 to 105 s each on 4 vCPUs (AMD EPYC).", "r²SCAN relaxations of one site, in our DFT code, 2 runs (162 atoms): 111 to 118 s each on 8 vCPUs (AMD EPYC).", "a search for forms and paths with the learned potential PET-OMat-S 1.0, which only proposes structures (163 atoms): 1,202 s on 8 vCPUs (Intel Xeon).", "a stretch of the search for the lowest path, which is many r²SCAN relaxations and elastic bands, in our DFT code, 7 runs (163 atoms): 1,371 to 4,164 s each on 16 vCPUs (AMD EPYC, Intel Xeon)."]}